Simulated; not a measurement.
{"formula": "Ba5Cd2Sb4O2", "space_group": "C2/m", "property": "Seebeck coefficient against doping and temperature", "of": {"carriers": "holes"}, "method": {"name": "Boltzmann equation at a constant relaxation time, on r²SCAN's bands with spin–orbit coupling and without rVV10", "program": "The DFT code and BoltzTraP2 26.3.1", "known_error": "In our tests on six undoped semimetals at 300 K, it had the wrong sign in four, and missed the measured coefficients by 9 to 177 μV/K. In later tests with the DFT code on ScAs and WSi₂, whose bands overlap by over 1 eV, it had the right signs, and missed their small coefficients by up to 7 μV/K. In our tests on 18 doped crystals with gaps under 1 eV in r²SCAN, it missed 76 measured coefficients by 24 μV/K in the median, and nine in ten by under 100. Our checks add no k-points between the lines that a note describes, so a value can occasionally be off by several times what they show, above all where many bands cross near an edge, as in a supercell."}, "notes": ["The undoped values hang on the gap, and the coefficient above all on the assumption that electrons and holes have the same relaxation time.", "Each mass is that of one parabolic band with as many holes and the same conductivity or Seebeck coefficient. Those are of the holes alone, and count the undoped crystal's own among them.", "While one sign of carrier conducts, the coefficient depends on how the relaxation time changes with energy, and not on its length. The second set of values has scattering in proportion to the density of states, which in doped crystals missed measurements by more, nearly always falling short, and sometimes had the wrong sign.", "The highest power factor is sought among the dopings of 10¹⁷ to 10²¹ per cm³ that give the coefficient the carriers' own sign, and leave the Fermi level within 0.5 eV of the gap.", "Doping only moves the Fermi level in the static crystal's bands, which is crude at 10²¹ per cm³. Phonon drag and polarons are left out, and whether the crystal can be so doped or so heated isn't calculated."], "caution": "Some of these results are doubtful; see the notes after them.", "values": {"net_doping_per_cm3": [1e+18, 1e+19, 1e+20, 1e+21], "seebeck_coefficient_microvolt_per_K": {"300 K": [170, 224, 82, 24], "600 K": [-66, 30, 144, 54], "900 K": [-88, -65, 104, 81]}, "seebeck_coefficient_with_scattering_by_density_of_states_microvolt_per_K": {"300 K": [150, 162, 18, 17], "600 K": [-77, -9, 63, 31], "900 K": [-120, -108, 6, 40]}, "seebeck_coefficient_by_axis_microvolt_per_K": {"best conducting": {"300 K": [171, 221, 81, 26], "600 K": [-70, 26, 144, 51], "900 K": [-91, -69, 101, 72]}, "second": {"300 K": [311, 242, 92, -39], "600 K": [-235, 211, 147, 62], "900 K": [-197, -183, 162, 140]}, "third": {"300 K": [-139, 215, 69, 103], "600 K": [170, -185, 136, 85], "900 K": [133, 142, 20, 79]}}, "conductivity_over_relaxation_time_1e18_per_ohm_m_s": {"300 K": [0.16, 0.79, 5.3, 18], "600 K": [1.4, 1.4, 4.2, 18], "900 K": [3.7, 3.5, 4.2, 18]}, "conductivity_over_relaxation_time_by_axis_1e18_per_ohm_m_s": {"best conducting": {"300 K": [0.39, 1.9, 13, 47], "600 K": [3.4, 3.4, 10, 46], "900 K": [9.0, 8.7, 10, 44]}, "second": {"300 K": [0.056, 0.34, 2.7, 5.1], "600 K": [0.4, 0.45, 2.0, 5.6], "900 K": [1.2, 1.1, 1.6, 6.6]}, "third": {"300 K": [0.028, 0.078, 0.55, 2.4], "600 K": [0.35, 0.31, 0.45, 3.8], "900 K": [0.74, 0.79, 0.77, 4.3]}}, "undoped_seebeck_coefficient_microvolt_per_K": {"300 K": -17, "600 K": -77, "900 K": -90}, "undoped_seebeck_coefficient_with_scattering_by_density_of_states_microvolt_per_K": {"300 K": null, "600 K": -84, "900 K": -122}, "undoped_seebeck_coefficient_by_axis_microvolt_per_K": {"best conducting": {"300 K": -14, "600 K": -81, "900 K": -93}, "second": {"300 K": 119, "600 K": -242, "900 K": -198}, "third": {"300 K": -200, "600 K": 166, "900 K": 132}}, "undoped_conductivity_over_relaxation_time_1e18_per_ohm_m_s": {"300 K": 0.14, "600 K": 1.4, "900 K": 3.7}, "undoped_conductivity_over_relaxation_time_by_axis_1e18_per_ohm_m_s": {"best conducting": {"300 K": 0.33, "600 K": 3.4, "900 K": 9.1}, "second": {"300 K": 0.04, "600 K": 0.41, "900 K": 1.2}, "third": {"300 K": 0.035, "600 K": 0.34, "900 K": 0.73}}, "undoped_carriers_of_each_sign_per_cm3": {"300 K": 8.2e+17, "600 K": 1.1e+19, "900 K": 3.3e+19}, "fermi_level_below_the_valence_band_top_eV": {"300 K": [-0.05, 0.0, 0.1, 0.31], "600 K": [-0.07, -0.05, 0.06, 0.3], "900 K": [-0.09, -0.07, 0.02, 0.29]}, "conductivity_mass_in_electron_masses": {"300 K": [0.34, 0.36, 0.53, 1.6], "600 K": [0.55, 0.56, 0.69, 1.5], "900 K": [0.8, 0.81, 0.89, 1.5]}, "seebeck_mass_in_electron_masses": {"300 K": [0.57, 0.57, 0.62, 0.79], "600 K": [0.65, 0.66, 0.69, 0.92], "900 K": [0.74, 0.74, 0.77, 0.95]}, "highest_power_factor_over_relaxation_time_1e10_W_per_m_K2_s": {"300 K": 4.7, "600 K": 8.9, "900 K": 13}, "doping_at_that_power_factor_per_cm3": {"300 K": 3e+19, "600 K": 1e+20, "900 K": 5e+20}, "seebeck_coefficient_at_that_power_factor_microvolt_per_K": {"300 K": 153, "600 K": 129, "900 K": 108}, "gap_of_these_bands_eV": 0.14}, "structure": {"cell": {"a": 17.197, "b": 4.945, "c": 12.218, "beta": 132.47}, "sites": [["Ba", "2a", 0, 0, 0], ["Ba", "4i", 0.0268, 0, 0.7043], ["Ba", "4i", 0.3021, 0, 0.6507], ["Cd", "4i", 0.2612, 0, 0.1239], ["Sb", "4i", 0.3649, 0, 0.0097], ["Sb", "4i", 0.3926, 0, 0.4348], ["O", "4i", 0.126, 0, 0.3062]], "relaxed_in": "r²SCAN+rVV10", "starting_structure": "a measured one from the Crystallography Open Database"}, "ground_state": {"method": "r²SCAN+rVV10", "program": "dft", "energy_above_hull_meV_per_atom": 0, "magnetic_order": "none"}, "notes_on_the_results": {"notes": ["The undoped crystal's own electrons and holes change the coefficient by 10 μV/K or more up to 10¹⁸ per cm³ at 300 K, up to 10²⁰ at 600 K and up to 10²⁰ at 900 K, and the second set's often at heavier doping and lower temperature too. Those values, of which some even have their sign reversed, hang on the gap, and on giving electrons and holes the same relaxation time. r²SCAN usually makes a gap too narrow. HSE06 gives these bands a gap of 0.37 eV.", "The bands have a gap of 0.14 eV, against a gap of 0.17 eV without spin–orbit coupling. A narrow gap or an overlap can change much with the method, and these results with it.", "Within 0.3 eV of their top, the valence bands have maxima at the zone-boundary point k = (1, 0, −0.5) (one valley). Here k is in the reciprocal axes of the conventional cell. Valleys with a barrier of under 15 meV between them count as one. Where two bands cross, the interpolation can make the crossing look like a valley.", "The sums count the calculated bands' states within 1.2 eV of the band edges, with BoltzTraP2's limit on the Fermi function's argument (fd._FD_XMAX) set to 60. For the second set, our script finds the mean squared velocity at each energy in bins of 0.005 meV, on up to eight randomly shifted k-meshes.", "BoltzTraP2 interpolated the bands from 400 k-points that symmetry leaves distinct, and misses further points near the edges by about 2 meV. The crystal's lattice planes lie up to 9.0 Å apart, so each k-point near a band edge was put on a line of 12 across the zone, at right angles to those planes. As a check, the sums were repeated with lines of half as many, and with a Fourier series that is smoother from one line to the next, and on a coarser mesh of the interpolated bands, each time with other random shifts. That changes the given tables of Seebeck coefficients and conductivities by 5% or less, with a coefficient's size taken as at least 86 μV/K and at most 500. Any that it changes by over 5%, or doesn't give, is null, as is an axis's coefficient wherever its conductivity is. So is any mass or power factor that rests on one, or itself changes by over 10%, or whose best doping isn't settled.", "The values without an axis are for grains of all orientations side by side. In so low a symmetry the axes are the conductivity's principal ones, which are found anew at each doping and temperature. It can conduct under 5% as well along the third as it does at best, so the coefficient there is of little use, and a few carriers of the other sign can set it.", "The remaining notes are on the crystal's structure and ground state.", "In r²SCAN+rVV10, a gap as narrow as this crystal's is often half the real one, or less."]}, "run_times": {"this_property": ["r²SCAN single point (13 atoms, 24 k-points): 14 s on 4 vCPUs (AMD EPYC).", "r²SCAN single point (13 atoms, 120 k-points): 10 s on 16 vCPUs (AMD EPYC).", "r²SCAN single point with band energies, 2 runs (13 atoms, 81 k-points): 11 s (bands at 32 k-points) and 22 s (bands at 139 k-points) on 16 vCPUs (AMD EPYC).", "r²SCAN+SOC single point with band energies, 3 runs (13 atoms, 48 k-points): from 18 s (bands at 36 k-points) to 1.7 min (bands at 116 k-points) on 16 vCPUs, summing to 3.0 min.", "r²SCAN+SOC single point with band energies (13 atoms, 48 k-points, bands at 192 k-points): 5.1 min on 16 vCPUs (Intel Xeon).", "BoltzTraP2, band interpolation and Boltzmann transport, 4 runs (13 atoms, 7 bands): from 6 s (298 irreducible k-points) to 19 s (400 irreducible k-points) on 4 vCPUs, summing to 39 s.", "BoltzTraP2, band interpolation and search for valleys (13 atoms, 7 bands, 214 irreducible k-points): 4 s on 4 vCPUs (AMD EPYC).", "Together these used 2.4 vCPU-hours."]}}